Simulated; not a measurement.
{"fragment": "SiH3SiH2SiH2", "formula": "Si3H7", "covered_by": "Si*, 16 in the cell, or 13.7 a nm²", "face": "CoSi(100)", "about": "Part of a network of reactions for the thermal atomic layer deposition of CoSi on itself. The slab was cut from the crystal at rev-vdW-DF2's lattice (a = 4.419 Å), and is 7.5 Å thick, with its lowest 50% of atoms held and Co and Si outermost. In rev-vdW-DF2 it had the lowest surface energy, by only 1 to 3%, of 29 endings of 6 low-index faces that aren't polar, each in its smallest cell, at chemical potentials midway between those of the film's equilibria with its two neighbouring solids. In rev-vdW-DF2's tests of this slab with Cl, CO and an adatom, a finer k-mesh than the energies' moved an energy of adsorption by up to 0.008 eV (0.5%), a wider cell (where the site was the same) by 0.005 eV (0.3%), and more held layers by 0.01 eV (0.7%), where the percentages are of those energies' mean size. The clean slab has no moment in rev-vdW-DF2, but r²SCAN+rVV10 has a magnetic state that is 20 meV an atom lower, which isn't used.", "method": "Plane-wave PAW DFT in our DFT code. rev-vdW-DF2 made the structures and vibrations, from starts that learned potentials proposed, and r²SCAN+rVV10, optB88-vdW and RPBE are single points on those structures. optB88-vdW is close kin to rev-vdW-DF2, so their agreement shows little. RPBE has no dispersion, so it binds large fragments too weakly, to the slab and to each other. A star marks what is adsorbed. Energies are electronic, with no zero-point energy unless they say so. PET-MAD ran with D3 dispersion. The slab is Co48Si48, with its lowest 48 atoms held, in a cell of 1.17 nm² by 27.5 Å, with a dipole correction. Its k-mesh is 2×2 shifted for structures and 3×3 for energies, which are extrapolated from a Gaussian smearing of 0.2 eV. Each energy had a search for lower electronic states. rev-vdW-DF2's also tested for a magnet, and the other methods have spin only where it found one. In a bond or a structure the slab's atoms are marked (s) and the layer's (l), and z is from the slab's highest atom under the layer alone. Atoms count as bonded within 1.22 times the sum of their covalent radii plus 0.1 Å, and hollows of different stacking aren't told apart. Wavenumbers are with the slab held still, so by the reduced mass the stretch of a bond to one of its atoms is too low, by up to about half where that atom is much the lighter. The layer is held still too, so the stretch of a heavy atom's bond to one of its light atoms can be several times too low. The layer serves as the surface. Its atoms stay near their places in the lowest arrangement found in which all touch the slab, and none of the slab's moves by over about 1.8 Å. Each energy is taken against that layer alone. Whatever the equation names is added to the whole layer. Whether such a layer would form, or last at a process's temperature, isn't tested here.", "the_layer_alone_in_rev-vdW-DF2": {"copies_by_their_bonds": {"Si to 1 Co and 1 Si": 6, "Si to 2 Co and 1 Si": 3, "Si to 1 Co": 2, "Si to 2 Co and 2 Si": 2, "Si to 1 Si": 2, "Si to 2 Co and 3 Si": 1}, "contacts_of_bonding_length_between_copies": {"Si–Si": 22}}, "known_errors": ["Against 9 binding energies of H, O and small molecules on Ru, Rh and Ir, derived from measurements, the mean absolute error was 0.33 eV (29% of the mean size) in rev-vdW-DF2, 0.49 (43%) in r²SCAN+rVV10, 0.33 (29%) in optB88-vdW and 0.29 (25%) in RPBE. In rev-vdW-DF2, all of them were too strong. RPBE's error is mostly that of NH₃ and two alkanes, which it binds too weakly or not at all. In rev-vdW-DF2, 7 differences between them of over 0.2 eV (0.61 on average) were 25% off, and 100% had the right sign. So rev-vdW-DF2 missed our pass mark (0.2 eV and 25%, with differences under 50% off and 85% right in sign). Trends between faces are barely tested. No measured case had a halogen, a precursor or a large ligand, or was on Mo or a compound.", "That check is of clean faces. Among spectators only two values were checked, water's binding among O on Ru and CO's barrier to burning among O on Rh (with 0.44 of a layer, against the measured 0.5), and the mean absolute error was 0.18 eV (20% of the mean size) in rev-vdW-DF2, 0.33 (37%) in r²SCAN+rVV10, 0.18 (21%) in optB88-vdW and 0.27 (30%) in RPBE. These are too few for a pass.", "A lower arrangement may exist. A fragment that is no step's reactant has seldom had such a start.", "Of 161 random states and tops on covered faces, a search twice as long from another seed found one lower by over 0.1 eV for 29 (18%), by 1.12 eV at most, and only a higher one for 25. It found one for 1 of the 2 that had none.", "In 14 random cases with no spin in the narrower cells, VASP's r²SCAN+rVV10 gave the saddles' heights over their two ends within 0.008 eV of this program's on average (1.0% of their mean size), and 0.04 eV at worst."], "search": "The learned potential PET-MAD relaxed 112 starts, and then 64 changes to the lowest. Another learned potential relaxed the lowest again, with more starts. DFT relaxed 5 of the proposed structures.", "reaction": "3 SiH4(g) → SiH3SiH2SiH2* + 2.5 H2(g)", "its_energy_eV": {"covered": {"rev-vdW-DF2": -0.97, "r²SCAN+rVV10": -0.94, "optB88-vdW": -1.03, "RPBE": -0.26, "range": "0.77 eV, 96% of their mean size (0.09 eV without RPBE)", "signs": "agree"}, "clean": {"rev-vdW-DF2": -3.41, "r²SCAN+rVV10": -3.95, "optB88-vdW": -2.95, "RPBE": -2.03}}, "rise_from_the_clean_face_eV": {"rev-vdW-DF2": 2.44, "r²SCAN+rVV10": 3.01, "optB88-vdW": 1.92, "RPBE": 1.77, "range": "1.24 eV, 54% of their mean size (1.09 eV without RPBE)", "signs": "agree"}, "in_rev-vdW-DF2": {"bonded": "Si to 1 Si", "bonded_on_the_clean_face": "Si to 2 Co and 2 Si; H to 1 Co (×3); Si to 1 Co and 1 Si (×2)", "bonds_to_the_slab_Å": {"Si1–Si(l)": [2.35]}, "own_bonds_Å": {"Si1–H2": 1.5, "Si1–H3": 1.5, "Si1–Si4": 2.35, "Si4–H5": 1.5, "Si4–H6": 1.5, "Si4–Si7": 2.35, "Si7–H8": 1.5, "Si7–H9": 1.5, "Si7–H10": 1.5}, "bader_charge_e": 0.03, "bader_charges_e": {"Si1": 1.32, "Si4": 1.28, "Si7": 1.94}, "work_function_eV": {"the_layer_alone": 4.54, "with_it": 4.52}, "wavenumbers_cm-1": "33 40 55 74 93 121 181 275 369 374 397 438 486 489 587 613 650 702 843 881 900 904 914 2106 2117 2125 2128 2133 2137 2144", "structure_Å": "Si1 0.00 0.00 5.11; H2 -0.49 -1.34 5.55; H3 -0.86 1.05 5.74; Si4 2.28 0.23 5.62; H5 2.49 0.79 7.00; H6 2.90 1.18 4.64; Si7 3.30 -1.89 5.50; H8 2.55 -2.81 4.59; H9 4.71 -1.79 5.01; H10 3.31 -2.50 6.86; Si(l) -0.08 0.20 2.77"}, "doubts": ["Some of these results are doubtful; see the notes after them."], "notes_on_the_results": {"doubts": ["In rev-vdW-DF2 1 of 3 starts of SiH3SiH2SiH2* on the clean face didn't stay as they were. The lowest of those became SiH3SiHSiH2* + H*, 0.14 eV above the given state, which may be short-lived."]}, "run_times": ["a search for a fragment's layers with the learned potential PET-MAD (120 atoms): 4,148 s on 16 vCPUs (AMD EPYC).", "anneals by molecular dynamics, and relaxations with a learned potential, and not DFT (112 atoms): 157 s on one shared H100.", "relaxations with a learned potential, and not DFT, 2 runs (112 to 122 atoms): 2 to 19 s each on one shared H100.", "rev-vdW-DF2 relaxation of a slab in our DFT code, 10 runs (112 to 122 atoms): 84 to 375 s each on 16 vCPUs (AMD EPYC, Intel Xeon).", "rev-vdW-DF2 single point on a slab in our DFT code, with a search for lower electronic states, 4 runs (112 to 122 atoms): 28 to 774 s each on 16 vCPUs (AMD EPYC, Intel Xeon).", "a search for a fragment's poses with the learned potential PET-MAD (122 atoms): 865 s on 16 vCPUs (Intel Xeon).", "r²SCAN+rVV10 single point on a slab in our DFT code, with a search for lower electronic states, 2 runs (112 to 122 atoms): 153 to 271 s each on 16 vCPUs (AMD EPYC, Intel Xeon).", "optB88-vdW single point on a slab in our DFT code, with a search for lower electronic states, 2 runs (112 to 122 atoms): 52 to 103 s each on 16 vCPUs (AMD EPYC, Intel Xeon).", "RPBE single point on a slab in our DFT code, with a search for lower electronic states, 2 runs (112 to 122 atoms): 54 to 97 s each on 16 vCPUs (AMD EPYC).", "rev-vdW-DF2 force constants of an adsorbate by finite differences in our DFT code, 2 runs (122 atoms): 587 to 705 s each on 16 vCPUs (AMD EPYC, Intel Xeon)."]}